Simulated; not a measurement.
{"formula": "YVIr2Sb2", "space_group": "Pmn2_1", "property": "refractive index and optical absorption", "method": {"name": "r²SCAN by independent particles, moved to HSE06's gap, without excitons, local fields, phonons or spin–orbit coupling", "program": "dft", "known_error": "In our tests on 54 crystals with direct gaps over 1.2 eV, it missed the refractive index measured below the gap by 3% on average, while Abbe numbers were about a quarter too high, and absorption near the edge was often only half the measured."}, "notes": ["If p, d or f levels of Ir and Sb form a band edge, spin–orbit coupling mixes them, which can brighten a weak or forbidden transition, though not one that parity forbids, and can shrink the spread between polarisations.", "The onsets share the error of HSE06's gap. In our tests on nine compounds of Pd, Pt or Ir without moments, none an oxide, fluoride or chloride, HSE06 missed the measured gap by 0.3 eV on average, either way."], "caution": "Some of these results are doubtful; see the notes after them.", "structure": {"cell": {"a": 4.457, "b": 8.904, "c": 6.285}, "sites": [["Y", "2a", 0, 0.1241, 0], ["V", "2a", 0, 0.6162, 0.0231], ["Ir", "2a", 0, 0.3937, 0.2794], ["Ir", "2a", 0, 0.8394, 0.2274], ["Sb", "2a", 0, 0.1326, 0.4945], ["Sb", "2a", 0, 0.6234, 0.534]], "relaxed_in": "r²SCAN", "starting_structure": "a calculated one from the Open Quantum Materials Database"}, "values": {"refractive_index_at_long_wavelengths": 4.04, "electronic_permittivity": 16.3, "refractive_index_at_589_nm": 5.52, "refractive_index_at_589_nm_by_polarisation": {"along a": 5.72, "along b": 5.26, "along c": 5.58}, "birefringence_at_long_wavelengths": 0.083, "birefringence_at_589_nm": 0.465, "abbe_number": null, "onset_of_direct_absorption_at_1_per_μm_eV": 1.75, "onset_above_band_gap_eV": 0.63, "onset_of_direct_absorption_at_10_per_μm_eV": 1.91, "direct_absorption_at_589_nm_per_μm": 23, "efficiency_of_an_ideal_solar_cell_0.5_μm_thick_by_direct_absorption_percent": 15.9}, "ground_state": {"method": "r²SCAN", "program": "dft", "energy_above_hull_meV_per_atom": 56, "magnetic_order": "none"}, "notes_on_the_results": {"notes": ["Every transition is moved up by 0.65 eV, which makes the least direct gap 1.53 eV, as in HSE06. The band gap in HSE06 is 1.12 eV, and without phonons nothing is absorbed between the two.", "The transition across r²SCAN's least direct gap, at Γ, is forbidden or nearly so: its Kane energy 2|p|²/m is under 0.01 eV. The first transition at that point whose mean Kane energy is 1 eV or more lies 1.51 eV higher.", "Some polarisation reaches 1 per μm at 1.72 eV, and at 1.83 eV all of them do, a spread of 0.11 eV. By axis, it is first reached at 1.78 eV along a, 1.83 eV along b and 1.72 eV along c.", "Up to 9 eV, the mean ε₂, smoothed by 0.1 eV, has a peak of 22 at 3.0 eV.", "Light of 589 nm lies above the direct gap, so the index there is the real part of a complex one, which we haven't tested and which can change fast with the wavelength. The mean index doesn't rise from 656 nm to 486, where it is 5.54 and 4.86, so it has no Abbe number.", "Sunlight (AM1.5G) offers 43.8 mA/cm² above the band gap of 1.12 eV, of which a film 500 nm thick on a mirror, with no reflection at its front, absorbs 21.3 by direct transitions. With only the radiative loss of a perfect absorber with that gap, a film's efficiency would be 15.9%. With so indirect a gap a real film also absorbs with a phonon's help, as silicon does, and could be far more efficient.", "Spin–orbit coupling, which is left out, narrows the least direct gap by 0.08 eV, and may move the onsets by as much.", "The remaining notes are on the crystal's structure and ground state.", "Without spin–orbit coupling, a narrow gap in r²SCAN of a compound of Sb, Te, Hg or Tl can be too wide as well as too narrow."]}, "run_times": {"this_property": ["HSE06 single point with band energies (12 atoms, 90 k-points, bands at 10 k-points): 95 s on 16 vCPUs (Intel Xeon).", "r²SCAN single point with independent-particle optics (12 atoms, 120 k-points, 30-point k-mesh for the optics, 176 bands, k·p interpolation between the k-points): 2.6 min on 4 vCPUs (Intel Xeon).", "r²SCAN single point with independent-particle optics (12 atoms, 120 k-points, 1 k-point for the optics, 58 empty bands): 90 s on 4 vCPUs (Intel Xeon).", "Together these used 42 vCPU-minutes."]}}